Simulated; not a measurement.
{"material": "amorphous SiO₂/largely crystalline HfO₂ with an oxide layer of 75% Th and 25% Sr", "family": "dipole layers between amorphous silica and largely crystalline hafnia", "design": {"dopant": "Sr", "codopant": "Th", "share": 75}, "added_cations_1e14_per_cm2": {"Sr": 1.81, "Th": 5.44}, "method": "Learned potentials made this structure. NEP89 quenched the two films, and PET-MAD relaxed them, and then, with every mass set to 25 u, melted the middle of the stack at 5000 K, held it at 3200 K for 4.5 ps, cooled it to 1400 K in 9 ps and then to 100 K, and relaxed it. r²SCAN at 500 eV (PAW, Γ point, dipole correction) then relaxed it for up to 12 steps, towards 0.12 eV/Å. Atoms tagged 0 stayed where the potentials put them, and those tagged 2 moved as one body. The undoped stacks' and crystalline oxides' values were calculated beforehand in the DFT code, with the same PAW files. A threshold shift is the vacuum step of a blank, which is the same stack with a layer of HfO₂, less this stack's.", "check_against_measurements": "This method missed its check: for six elements, differences between mean shifts were 0.32 V off, where 0.25 was allowed and predicting no change gives 0.44. That supports a large change's direction, and not its size. The other quantities are unchecked. Measured with Sr alone, in other stacks: the most negative of five caps of unknown dose (Kirsch et al., Applied Physics Letters, 2008), whose shifts were 0.25 to 0.6 V in size (Sivasubramani et al., VLSI Symposium 2007). No measured shift was compared for Th.", "limits": "There is no silicon channel, gate metal or fixed charge, and the layer was put at the interface by hand. The potentials have no explicit long-range electrostatics. PET-MAD's energies favour large dipoles more than r²SCAN's do, so it probably exaggerates differences between layers. The slab's free faces can set its gap. The melt's height is fixed by an assumed volume for each oxide, which the added thickness mostly repeats.", "note": "This is one small glass. Its step scatters from glass to glass by 0.6 to 1.2 V, depending on the layer, so only the mean of many is a prediction. A state's shares are as the DFT code divides it among the atoms, and another division would give other shares.", "zero_of_the_shifts": "The blank only adds HfO₂ to HfO₂, which should shift nothing, yet its vacuum step lies 0.26 ± 0.05 V from that of the stack with no layer, for an unknown cause. So the zero of these shifts is unsure by about that much, and those from the blank were mostly more negative than the measured ones.", "threshold_shift_of_all_cells_V": {"mean": -0.555, "standard_error": 0.072, "cells": 128, "mean_from_the_stack_with_no_layer": -0.291}, "r2SCAN": {"vacuum_step_hafnia_less_silica_eV": -1.057, "slab_gap_eV": 4.261, "highest_filled_state_shares": {"Si": 0.0, "O": 0.94, "Hf": 0.02, "Th": 0.03, "Sr": 0.0}, "lowest_empty_state_shares": {"Si": 0.0, "O": 0.4, "Hf": 0.59, "Th": 0.01, "Sr": 0.0}, "threshold_shift_V": -0.809, "largest_force_left_eV_per_angstrom": 0.141, "dopants": {"Sr": {"effective_coordination_number": 5.75, "oxygen_bond_angstrom": 2.54, "share_of_its_oxygens_on_Si": 0.42, "share_of_its_oxygens_on_Hf": 0.58}, "Th": {"effective_coordination_number": 5.72, "oxygen_bond_angstrom": 2.351, "share_of_its_oxygens_on_Si": 0.42, "share_of_its_oxygens_on_Hf": 0.5}}, "Si_O_Si_bridges": 42, "oxygens_on_one_Si": 12, "O_O_bonds": 0}, "structure_from_the_learned_potentials": {"cell_angstrom": [10.5, 10.5, 30.0], "elements": "Si O O O O Si O Si O O O O O O O O Si O O O O Si Si O Si Si Si Si O O O O O O O O O Si O O O Si Si O O O Si O Si Si Si Si O O Si O O O O O O O Si Si O O Si Si O Si O O O O O O O Hf O O O O O O Hf Hf Hf Hf Hf Hf Hf O O Hf Hf Hf Hf Hf Hf Hf Hf Hf Hf O O O O O Hf O O O Hf O O Hf O O O O O O O O O O O O O Hf O O Hf O O O O O Hf O O O O O O Th O O Th O Th O O O O Sr Th Th Th O Sr O O O O O", "tags": "0000011001100101111111111000100010000001101111100111010010010100111111102211121211121211122221211111122122122111212211122212221222112222111221121111111111111111111111", "positions_angstrom": [[9.438, 1.567, 7.517], [3.667, 6.087, 7.676], [10.252, 8.343, 5.896], [7.912, 2.169, 7.669], [0.241, 3.894, 8.798], [7.207, 9.292, 11.6], [3.691, 1.931, 15.517], [0.986, 3.529, 7.424], [6.335, 0.138, 7.431], [4.473, 1.737, 11.216], [3.888, 4.105, 10.24], [3.45, 8.221, 9.199], [4.907, 9.695, 5.539], [1.922, 2.225, 10.392], [9.073, 8.654, 8.395], [2.891, 3.396, 12.563], [0.529, 6.935, 11.866], [7.246, 2.064, 11.403], [0.656, 5.518, 11.005], [5.878, 1.989, 9.252], [3.632, 0.546, 13.223], [5.948, 1.372, 10.703], [9.09, 1.943, 15.503], [0.037, 8.007, 10.694], [10.125, 4.923, 9.88], [6.342, 1.71, 7.786], [2.511, 9.424, 8.609], [1.383, 8.343, 6.1], [0.321, 9.544, 13.468], [2.467, 2.821, 7.547], [5.47, 8.047, 7.479], [5.261, 2.635, 6.97], [4.856, 5.719, 12.141], [9.355, 0.16, 6.736], [1.267, 4.969, 6.75], [10.402, 2.577, 6.661], [9.43, 6.233, 9.136], [3.481, 10.419, 5.951], [10.253, 1.352, 8.91], [1.736, 10.253, 9.751], [5.279, 6.403, 9.629], [2.72, 5.62, 6.43], [6.725, 3.502, 14.202], [9.062, 4.002, 10.707], [6.534, 4.465, 10.58], [3.767, 5.055, 16.072], [3.258, 2.836, 11.104], [7.583, 8.795, 6.151], [6.082, 9.27, 6.616], [5.064, 5.161, 10.65], [4.551, 1.318, 14.308], [9.243, 7.764, 9.723], [2.229, 6.995, 5.666], [10.47, 0.832, 11.519], [9.071, 9.065, 6.807], [2.196, 9.582, 5.381], [1.894, 1.671, 17.444], [1.453, 8.596, 7.706], [3.56, 4.339, 5.763], [6.349, 10.312, 10.665], [3.37, 10.364, 7.591], [7.932, 8.094, 10.689], [4.518, 7.212, 8.488], [3.714, 2.834, 6.45], [9.592, 1.268, 14.108], [7.638, 4.044, 12.926], [9.844, 0.161, 12.884], [7.652, 3.619, 11.351], [6.157, 4.879, 14.785], [0.815, 1.055, 10.146], [5.296, 10.443, 14.958], [3.457, 1.497, 5.52], [0.274, 9.78, 22.593], [3.778, 2.006, 22.801], [2.54, 9.121, 15.312], [6.935, 7.534, 15.295], [1.815, 5.887, 20.489], [7.277, 0.534, 24.182], [5.465, 3.334, 20.729], [7.273, 9.78, 22.594], [3.547, 8.956, 18.893], [5.697, 5.848, 20.431], [1.99, 3.403, 21.016], [5.525, 6.941, 24.612], [7.312, 4.592, 20.42], [3.776, 0.532, 24.18], [9.181, 2.166, 18.383], [7.264, 9.758, 20.453], [2.043, 7.407, 19.155], [2.025, 8.371, 23.077], [9.026, 3.124, 23.097], [9.024, 4.498, 24.566], [2.026, 1.684, 24.617], [5.486, 6.362, 16.112], [5.525, 8.371, 23.077], [0.378, 9.834, 20.463], [1.927, 2.08, 19.405], [5.908, 1.832, 19.21], [5.457, 7.44, 19.01], [3.747, 4.813, 20.363], [3.802, 10.097, 20.54], [7.274, 5.79, 24.192], [3.774, 5.791, 24.191], [5.654, 0.555, 20.731], [9.024, 6.94, 24.612], [5.524, 9.745, 24.544], [9.336, 8.444, 16.097], [2.023, 4.498, 24.566], [5.526, 3.123, 23.098], [1.315, 5.523, 14.971], [5.124, 8.226, 17.035], [3.838, 1.199, 19.168], [0.275, 5.79, 24.19], [5.562, 2.47, 13.733], [3.773, 4.531, 22.612], [0.276, 0.534, 24.18], [7.789, 0.898, 19.404], [3.165, 3.746, 18.782], [1.067, 6.258, 17.745], [0.274, 4.532, 22.611], [5.525, 4.499, 24.566], [7.276, 4.533, 22.611], [2.043, 8.564, 20.968], [0.275, 2.009, 22.802], [9.028, 9.743, 24.545], [2.024, 6.94, 24.61], [2.037, 0.575, 20.785], [3.775, 7.254, 22.795], [0.274, 7.254, 22.794], [9.025, 8.37, 23.077], [8.978, 5.764, 20.114], [6.51, 6.14, 17.857], [2.027, 3.123, 23.097], [9.026, 1.683, 24.619], [7.275, 7.254, 22.794], [7.277, 2.009, 22.803], [10.472, 1.051, 19.436], [7.43, 3.32, 18.784], [0.132, 4.667, 20.557], [5.528, 1.683, 24.619], [2.026, 9.746, 24.546], [9.057, 8.935, 20.926], [5.51, 8.564, 20.842], [3.77, 9.779, 22.592], [7.698, 2.717, 15.187], [7.052, 9.472, 16.375], [6.1, 8.617, 12.555], [4.315, 7.11, 14.464], [3.822, 8.903, 13.358], [0.287, 3.561, 18.86], [1.787, 4.26, 16.871], [9.994, 2.943, 16.423], [1.967, 7.238, 12.644], [8.375, 10.024, 12.477], [0.495, 8.692, 18.852], [7.316, 6.562, 13.138], [0.534, 7.848, 14.933], [3.243, 5.207, 13.759], [3.528, 0.13, 16.92], [5.752, 0.673, 17.542], [9.123, 7.158, 18.159], [9.899, 6.87, 13.031], [9.019, 3.358, 21.007], [3.763, 6.321, 18.897], [7.189, 8.707, 18.71], [8.671, 0.901, 16.724]]}, "structure_after_r2SCAN": {"cell_angstrom": [10.5, 10.5, 30.0], "elements": "Si O O O O Si O Si O O O O O O O O Si O O O O Si Si O Si Si Si Si O O O O O O O O O Si O O O Si Si O O O Si O Si Si Si Si O O Si O O O O O O O Si Si O O Si Si O Si O O O O O O O Hf O O O O O O Hf Hf Hf Hf Hf Hf Hf O O Hf Hf Hf Hf Hf Hf Hf Hf Hf Hf O O O O O Hf O O O Hf O O Hf O O O O O O O O O O O O O Hf O O Hf O O O O O Hf O O O O O O Th O O Th O Th O O O O Sr Th Th Th O Sr O O O O O", "tags": "0000011001100101111111111000100010000001101111100111010010010100111111102211121211121211122221211111122122122111212211122212221222112222111221121111111111111111111111", "positions_angstrom": [[9.438, 1.567, 7.517], [3.667, 6.087, 7.676], [10.252, 8.343, 5.896], [7.912, 2.169, 7.669], [0.241, 3.894, 8.798], [7.192, 9.189, 11.579], [3.924, 1.367, 15.57], [0.986, 3.529, 7.424], [6.335, 0.138, 7.431], [4.423, 1.682, 11.24], [3.867, 4.066, 10.284], [3.45, 8.221, 9.199], [4.907, 9.695, 5.539], [1.894, 2.214, 10.384], [9.073, 8.654, 8.395], [2.857, 3.257, 12.608], [0.448, 6.853, 11.862], [7.207, 2.005, 11.237], [0.578, 5.437, 11.015], [5.766, 1.883, 9.229], [3.908, 0.153, 13.169], [5.867, 1.273, 10.689], [9.098, 1.767, 15.549], [0.032, 7.967, 10.706], [10.06, 4.895, 9.858], [6.342, 1.71, 7.786], [2.511, 9.424, 8.609], [1.383, 8.343, 6.1], [0.152, 9.471, 13.526], [2.467, 2.821, 7.547], [5.47, 8.047, 7.479], [5.261, 2.635, 6.97], [4.416, 5.977, 12.055], [9.355, 0.16, 6.736], [1.267, 4.969, 6.75], [10.402, 2.577, 6.661], [9.43, 6.233, 9.136], [3.481, 10.419, 5.951], [10.253, 1.352, 8.91], [1.727, 10.24, 9.745], [5.281, 6.348, 9.602], [2.72, 5.62, 6.43], [6.82, 3.142, 14.211], [8.893, 4.026, 10.588], [6.39, 4.569, 11.063], [3.714, 4.595, 16.016], [3.229, 2.785, 11.124], [7.583, 8.795, 6.151], [6.082, 9.27, 6.616], [4.916, 5.233, 10.734], [4.798, 0.789, 14.36], [9.249, 7.75, 9.709], [2.229, 6.995, 5.666], [10.471, 0.777, 11.526], [9.071, 9.065, 6.807], [2.196, 9.582, 5.381], [1.932, 0.905, 17.434], [1.453, 8.596, 7.706], [3.56, 4.339, 5.763], [6.221, 10.196, 10.729], [3.37, 10.364, 7.591], [7.922, 8.056, 10.622], [4.518, 7.212, 8.488], [3.714, 2.834, 6.45], [9.464, 1.229, 14.05], [7.842, 3.676, 13.006], [9.771, 0.118, 12.863], [7.601, 3.542, 11.4], [5.936, 4.454, 14.482], [0.799, 1.034, 10.152], [5.425, 9.843, 14.962], [3.457, 1.497, 5.52], [0.318, 9.049, 22.578], [3.823, 1.275, 22.786], [2.534, 8.744, 15.214], [7.08, 6.937, 15.338], [1.971, 5.185, 20.704], [7.322, -0.197, 24.167], [5.5, 2.622, 20.77], [7.317, 9.048, 22.58], [3.593, 8.237, 18.919], [5.746, 5.138, 20.385], [2.048, 2.664, 21.003], [5.569, 6.209, 24.598], [7.371, 3.91, 20.448], [3.821, -0.199, 24.165], [9.194, 1.516, 18.484], [7.304, 9.041, 20.452], [2.097, 6.672, 19.302], [2.07, 7.64, 23.062], [9.07, 2.393, 23.082], [9.068, 3.767, 24.551], [2.071, 0.953, 24.602], [5.533, 5.848, 16.056], [5.57, 7.639, 23.062], [0.4, 9.104, 20.437], [1.94, 1.346, 19.392], [5.942, 1.148, 19.247], [5.474, 6.757, 18.987], [3.794, 4.081, 20.374], [3.848, 9.404, 20.534], [7.319, 5.059, 24.177], [3.819, 5.06, 24.176], [5.705, -0.164, 20.736], [9.069, 6.208, 24.597], [5.568, 9.014, 24.529], [9.338, 8.132, 16.288], [2.068, 3.767, 24.551], [5.571, 2.391, 23.083], [1.262, 5.426, 15.201], [5.175, 7.635, 17.041], [3.883, 0.527, 19.198], [0.319, 5.059, 24.175], [5.933, 1.842, 13.808], [3.818, 3.799, 22.597], [0.321, -0.197, 24.165], [7.841, 0.198, 19.417], [3.153, 3.066, 18.76], [0.925, 5.3, 18.259], [0.319, 3.801, 22.596], [5.569, 3.768, 24.551], [7.32, 3.801, 22.596], [2.073, 7.852, 20.986], [0.32, 1.278, 22.787], [9.073, 9.012, 24.53], [2.068, 6.209, 24.596], [2.056, -0.164, 20.757], [3.82, 6.523, 22.78], [0.319, 6.522, 22.779], [9.07, 7.638, 23.062], [9.013, 5.073, 20.126], [6.497, 5.477, 17.79], [2.072, 2.392, 23.082], [9.071, 0.951, 24.604], [7.319, 6.522, 22.779], [7.322, 1.277, 22.788], [10.486, 0.278, 19.392], [7.44, 2.646, 18.822], [0.229, 4.017, 20.505], [5.573, 0.952, 24.604], [2.071, 9.014, 24.531], [9.098, 8.207, 20.915], [5.553, 7.845, 20.839], [3.815, 9.048, 22.577], [7.794, 2.746, 15.421], [7.144, 8.929, 16.448], [6.222, 8.369, 12.555], [4.38, 6.789, 14.537], [3.961, 8.491, 13.244], [0.342, 2.777, 18.914], [1.805, 3.71, 16.944], [10.186, 2.578, 16.421], [1.838, 7.123, 12.701], [8.32, 10.023, 12.381], [0.579, 7.95, 18.839], [7.333, 6.268, 13.091], [0.476, 7.726, 14.89], [3.083, 5.057, 13.85], [3.585, -0.49, 16.894], [5.809, 0.024, 17.576], [9.141, 6.422, 18.104], [9.797, 6.755, 12.998], [9.102, 2.65, 20.971], [3.772, 5.613, 18.897], [7.235, 7.995, 18.724], [8.657, 0.613, 16.655]]}, "run_times": ["melt and quench of 2 cells with the learned potential PET-MAD, 64 runs (166 atoms): 2,112 to 5,669 s each on 4 vCPUs (AMD EPYC, Intel Xeon).", "r²SCAN relaxation, 128 runs (166 atoms): 172 to 1,540 s each on 16 vCPUs (AMD EPYC, Intel Xeon).", "HSE06 single point, 4 runs (166 atoms): 456 to 964 s each on 16 vCPUs (AMD EPYC, Intel Xeon)."]}